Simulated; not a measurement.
{"formula": "Hf2Co3Si4", "space_group": "Pbcn", "property": "plasma frequency and Fermi velocity", "method": {"name": "r²SCAN", "program": "The DFT code and BoltzTraP2 26.3.1", "known_error": "In our tests on 28 metals, its plasma frequencies missed the measured ones by 13% in the median and were mostly too high, most of all in the magnets Fe and FeSn, at 1.7 and 2.6 times the measured."}, "notes": ["BoltzTraP2 interpolated the bands from 1420 irreducible k-points. The sums over the Fermi surface are at 300 K, without spin–orbit coupling. The plasma frequency is Drude's, unscreened. All electrons are taken to have one mean free path λ, which isn't calculated. Correlations that make electrons heavier are left out."], "structure": {"cell": {"a": 6.681, "b": 5.158, "c": 13.584}, "sites": [["Hf", "8d", 0.1015, 0.23, 0.1456], ["Co", "4c", 0, 0.7237, 0.25], ["Co", "8d", 0.2227, 0.0066, 0.4818], ["Si", "8d", 0.0178, 0.2846, 0.5685], ["Si", "8d", 0.2463, 0.0208, 0.8133]], "relaxed_in": "r²SCAN", "starting_structure": "a calculated one from the Materials Project"}, "values": {"plasma_frequency_eV": 2.05, "rms_fermi_velocity_1e5_m_per_s": 1.99, "resistivity_times_mean_free_path_1e-16_ohm_m2": 26.3, "lowest_plasma_frequency_eV": 1.98, "highest_plasma_frequency_eV": 2.12, "resistivity_times_mean_free_path_along_best_axis_1e-16_ohm_m2": 23.3, "resistivity_times_mean_free_path_along_worst_axis_1e-16_ohm_m2": 31.8}, "ground_state": {"method": "r²SCAN", "program": "dft", "energy_above_hull_meV_per_atom": 0, "magnetic_order": "none"}, "notes_on_the_results": {"notes": ["The plasma frequency is 2.12 eV along c, 2.03 along b and 1.98 along a, with a root mean square of 2.05. On their own k-mesh, these sums have 0.52 states per eV and atom at the Fermi level.", "The resistivity times λ is 23.3 × 10⁻¹⁶ Ω m² along b, 25.1 along a and 31.8 along c, with a harmonic mean of 26.3.", "The remaining notes are on the crystal's structure and ground state.", "An estimate puts this formula's other structure higher. It rests on a stored DFT result in the DFT code's r²SCAN."]}, "run_times": {"this_property": ["r²SCAN single point with band energies, 12 runs (36 atoms, 96 k-points): from 32 s (bands at 42 k-points) to 2.5 min (bands at 473 k-points) on 16 vCPUs (AMD EPYC), summing to 22 min.", "BoltzTraP2, band interpolation and Boltzmann transport, 5 runs (36 atoms): from 3 s (14 bands, 42 irreducible k-points) to 19 s (14 bands, 1,420 irreducible k-points) on 4 vCPUs (AMD EPYC), summing to 37 s.", "Together these used 5.9 vCPU-hours."]}}